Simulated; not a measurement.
{"formula": "LaPd2As2", "space_group": "I4/mmm", "property": "the elastic constants, and the bulk, shear and Young's moduli, in a hybrid", "method": {"name": "small strains in a hybrid, starting from the crystal as relaxed in PBE0", "program": "dft", "run_in": "PBE0", "as_run": ["The DFT code strained the relaxed crystal in PBE0. Its stresses are corrected for a coarse k-mesh by runs of r²SCAN. r²SCAN has next to no gap there, so a second coarse mesh checks that correction. With unscreened exchange a metal's shear constants may be further off."], "in_general": "The crystal is strained slightly along each independent direction, in the hybrid that relaxed it and its own magnetic order. Each cell's atoms are relaxed on a coarse k-mesh, and r²SCAN's change of stress on a fine one corrects for that, except in a magnetic or correlated insulator, or where a strain nearly closes r²SCAN's gap. The moduli are Hill's means at 0 K. The DFT code relaxes the crystal and each strained cell's atoms, and gives the stresses. Our own scripts combine them and fit the constants.", "caveats": ["Those differ slightly, which adds to the error of any difference between the runs, and can by itself fail a check."]}, "caution": "Some of these results are doubtful; see the notes after them.", "values": {"bulk_modulus_in_GPa": 114, "shear_modulus_in_GPa": 46, "Young's_modulus_in_GPa": 122}, "structure": {"cell": {"a": 4.337, "c": 10.296}, "sites": [["La", "2a", 0, 0, 0], ["Pd", "4d", 0, 0.5, 0.25], ["As", "4e", 0, 0, 0.3795]], "relaxed_in": "PBE0", "starting_structure": "a calculated one from the Materials Project"}, "notes_on_the_results": {"notes": ["The DFT code strained the relaxed crystal in PBE0. Its stresses are corrected for a coarse k-mesh by runs of r²SCAN. r²SCAN has next to no gap there, so a second coarse mesh checks that correction. With unscreened exchange a metal's shear constants may be further off.", "Elastic constants in GPa (atoms relaxed under strains of about 2%, x along a and y in the plane of a and b): C₁₁ = 172, C₁₂ = 58.6, C₁₃ = 101, C₃₃ = 175, C₄₄ = 64.2, C₆₆ = 31.2.", "A polycrystal, by Hill's mean: bulk modulus 114 GPa, shear modulus 46.1 GPa, Young's modulus 122 GPa, Poisson's ratio 0.32.", "With 243 k-points on the coarse mesh in place of 147, the bulk and shear moduli are 115 and 48.1 GPa, and single strains' stiffnesses move by up to 15%.", "Held at PBE0's lattice and not its own, and with its atoms relaxed, r²SCAN gives a bulk modulus of 119 GPa and a shear modulus of 42.1 GPa."], "on_the_method": {"caveats": ["With 243 k-points on the coarse mesh in place of 147, the bulk and shear moduli are 115 and 48.1 GPa, and single strains' stiffnesses move by up to 15%."]}}, "run_times": {"this_calculation": ["r²SCAN relaxation in a fixed cell for the elastic constants, 5 runs (5 atoms, 16×16×16 k-mesh): from 32 s (3 steps) to 6.5 min (8 steps) on 16 vCPUs, summing to 13 min.", "PBE0 relaxation in a fixed cell for the elastic constants, 4 runs (5 atoms, 147 k-points): from 45 s (2 steps) to 3.6 min (4 steps) on 16 vCPUs, summing to 8.6 min.", "r²SCAN single point for the elastic constants, 8 runs (5 atoms): from 6 s (147 k-points) to 9 s (243 k-points) on 4 vCPUs (AMD EPYC), summing to 61 s.", "r²SCAN single point for the elastic constants, 4 runs (5 atoms, 16×16×16 k-mesh): 11 to 19 s each on 16 vCPUs (AMD EPYC), summing to 58 s.", "PBE0 single point for the elastic constants, 4 runs (5 atoms, 243 k-points): 63 s to 2.6 min each on 16 vCPUs, summing to 7.7 min.", "Together these used 8.1 vCPU-hours."]}}